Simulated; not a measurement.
{"material": "amorphous Ti₆₁Ge₂₂Nb₁₇ oxide", "family": "optical oxide films and glasses", "design": {"base": "Ti", "second": "Nb", "second_percent": 17, "third": "Ge", "third_percent": 22, "fourth": null, "fourth_percent": 0}, "nominal_atomic_percent": {"Ge": 7.13, "Nb": 5.51, "O": 67.59, "Ti": 19.77}, "method": "One cell of this glass, which learned potentials quenched from the melt and DFT then relaxed. One cell's values scatter about the glass's. Springs kept the hot anions from pairing. So fast a quench leaves more disorder than a real glass has, and the composition may really crystallise or unmix. VASP then calculated the cells in r²SCAN+rVV10 at one k-point, without spin. A cell counts as relaxed if no force is over 0.15 eV/Å. A learned potential proposes how the ions follow a strain or a field, and directions in which it slides are pinned. That can leave one cell's modulus a fifth too high. The moduli are Voigt's averages, an upper bound. Neighbours are counted within 1.32 times the cation's usual distance to its three nearest anions, and their means are over the cations. The mean bond length averages each kind of bond's median. The formation energy is from the elements' crystals and molecules, whose runs had their own cutoff and k-meshes, with no correction. The electrons' responses are plain r²SCAN's. The spectrum is of independent electrons on a finer mesh, with the empty bands raised by HSE06's shift. Tauc's line is fitted where α is 30,000 to 200,000 per cm, and no gap is given where it ends well below the cells' lowest transitions. The index is at 633 nm, from ε∞ in a finite field, with that spectrum's dispersion.", "check_against_measurements": {"summary": "Against measurements on dense films and bulk glasses of oxides and oxynitrides, this method's mean error, and its root-mean-square error in a change, were: density 1% low and 5% (45 cases); Young's modulus 18% low and 21% (29 cases); index 1% high and 3% (34 cases); dielectric constant κ 3% low and 37% (76 cases); Tauc gap 13% low and 23% (31 cases, and 1 with no value). Over amorphous materials of all sorts, they were 1% high and 2% for 50 bond lengths, and 1% high and 13% for 53 coordination numbers. No formation energy or thermal conductivity was compared.", "properties": {"density": {"bar": "met", "least_change_taken_as_resolved": "12%"}, "Young's modulus": {"bar": "missed, with an error in a change of 21% (23% among films), against a bar of 11% and 64% for predicting no change", "least_change_taken_as_resolved": "26%"}, "refractive index": {"bar": "missed, with an error in a change of 4.1% among films, against a bar of 3.5% and 19% for predicting no change", "least_change_taken_as_resolved": "7%"}, "dielectric constant κ": {"bar": "missed, with an error in a change of 37% (45% among films), against a bar of 15% and 90% for predicting no change", "least_change_taken_as_resolved": "57%"}, "Tauc gap": {"bar": "missed, with an error in a change of 23%, against a bar of 9% and 39% for predicting no change", "least_change_taken_as_resolved": "26%"}, "mean bond length": {"bar": "missed, with an error in a change of 2.7% among films, against a bar of 2% and 22% for predicting no change", "least_change_taken_as_resolved": "4%"}, "mean coordination number": {"bar": "missed, with an error in a change of 13% (15% among films), against a bar of 10% and 69% for predicting no change", "least_change_taken_as_resolved": "17%"}}}, "atoms_in_the_cell": {"Ge": 8, "Nb": 4, "O": 66, "Ti": 20}, "density_g_per_cm3": 4.205, "youngs_modulus_gpa": 102.685, "mean_coordination": 5.438, "mean_bond_length_angstrom": 1.914, "formation_energy_ev_per_atom": -2.835, "static_dielectric_constant": 18.996, "refractive_index": 2.222, "tauc_gap_ev": 4.164, "bulk_modulus_gpa": 84.733, "shear_modulus_gpa": 39.554, "electronic_dielectric_constant": 4.686, "hse06_gap_between_levels_at_gamma_ev": 4.193, "failures": [], "structure_from_the_learned_potential": {"cubic_cell_side_angstrom": 10.569, "positions_angstrom": {"Ge": [[5.926, 7.768, 5.315], [8.634, 9.119, 4.47], [6.267, 5.322, 3.286], [9.421, 6.639, 2.821], [3.584, 3.935, 8.656], [5.675, 4.954, 0.26], [2.065, 5.956, 4.152], [10.235, 0.739, 2.911]], "Nb": [[2.17, 0.73, 8.518], [0.622, 8.974, 0.412], [0.165, 3.152, 9.68], [10.101, 5.362, 6.759]], "O": [[5.937, 6.962, 3.764], [8.985, 0.211, 3.998], [6.902, 1.324, 9.098], [5.656, 9.182, 0.581], [5.15, 6.592, 0.828], [0.631, 7.002, 7.079], [0.799, 1.636, 3.941], [3.376, 6.308, 2.995], [7.291, 8.848, 5.528], [7.309, 0.246, 0.652], [10.019, 4.828, 0.492], [3.097, 0.358, 3.089], [0.729, 7.652, 9.669], [8.439, 5.832, 6.173], [1.679, 10.253, 10.178], [9.561, 1.552, 1.515], [8.724, 5.964, 8.59], [8.905, 2.734, 10.168], [10.052, 3.654, 2.915], [4.249, 2.133, 4.511], [2.715, 8.415, 7.343], [4.59, 3.78, 10.071], [0.224, 4.44, 8.356], [0.508, 6.099, 2.711], [4.71, 1.006, 0.702], [7.035, 3.799, 7.538], [5.713, 4.191, 4.526], [8.72, 10.032, 8.769], [5.754, 0.647, 6.87], [5.892, 5.945, 9.115], [3.924, 0.265, 8.955], [9.604, 7.676, 4.183], [1.27, 3.04, 0.593], [5.902, 6.553, 6.564], [3.069, 0.686, 6.7], [2.297, 2.669, 8.77], [3.252, 5.434, 5.414], [9.454, 9.772, 0.472], [1.774, 8.07, 1.625], [4.638, 8.913, 5.595], [1.776, 10.022, 4.947], [1.978, 4.218, 3.32], [7.739, 8.795, 2.778], [8.77, 1.474, 7.03], [2.793, 5.449, 8.383], [1.838, 7.724, 4.56], [2.139, 2.907, 5.552], [7.078, 2.081, 5.278], [2.342, 5.559, 0.718], [3.91, 8.721, 2.466], [3.536, 7.69, 9.828], [0.639, 5.357, 5.118], [0.97, 10.14, 7.525], [5.601, 9.097, 8.533], [9.829, 9.302, 6.027], [9.353, 7.395, 1.206], [0.103, 1.365, 8.951], [5.884, 0.46, 3.253], [8.069, 5.447, 2.863], [9.963, 3.56, 5.972], [0.636, 9.938, 2.39], [5.464, 4.448, 1.99], [7.405, 7.56, 10.36], [4.418, 3.494, 7.188], [7.382, 2.792, 2.546], [7.468, 4.749, 0.324]], "Ti": [[3.955, 3.818, 5.466], [7.765, 8.944, 1.052], [1.18, 8.613, 6.184], [8.607, 0.824, 10.125], [3.375, 6.968, 1.383], [7.063, 1.986, 7.152], [6.129, 2.209, 3.865], [5.474, 7.738, 9.762], [7.072, 5.568, 7.56], [2.251, 9.191, 3.254], [4.562, 9.987, 7.095], [2.596, 1.217, 4.837], [9.686, 10.563, 7.417], [8.66, 6.081, 10.375], [8.745, 3.385, 1.64], [0.487, 3.459, 4.551], [1.158, 4.593, 1.664], [5.647, 0.218, 9.972], [2.238, 7.156, 8.6], [4.686, 10.407, 2.132]]}}, "structure_relaxed_by_dft": {"cubic_cell_side_angstrom": 10.541, "positions_angstrom": {"Ge": [[5.878, 7.76, 5.28], [8.601, 9.095, 4.457], [6.259, 5.308, 3.267], [9.417, 6.607, 2.816], [3.578, 3.909, 8.631], [5.682, 4.949, 0.239], [2.067, 5.933, 4.145], [10.205, 0.734, 2.895]], "Nb": [[2.138, 0.717, 8.509], [0.615, 8.91, 0.43], [0.163, 3.156, 9.673], [10.053, 5.353, 6.74]], "O": [[5.942, 6.958, 3.725], [8.955, 0.229, 4.0], [6.858, 1.341, 9.076], [5.648, 9.163, 0.566], [5.181, 6.597, 0.831], [0.634, 6.991, 7.053], [0.81, 1.638, 3.908], [3.402, 6.258, 2.995], [7.254, 8.823, 5.52], [7.296, 0.256, 0.648], [10.033, 4.811, 0.467], [3.088, 0.35, 3.085], [0.711, 7.588, 9.651], [8.393, 5.838, 6.119], [1.665, 10.186, 10.15], [9.559, 1.569, 1.495], [8.72, 5.96, 8.527], [8.852, 2.755, 10.134], [10.024, 3.65, 2.92], [4.233, 2.128, 4.504], [2.695, 8.427, 7.349], [4.603, 3.751, 10.036], [0.221, 4.41, 8.316], [0.534, 6.059, 2.704], [4.694, 1.01, 0.727], [7.033, 3.814, 7.522], [5.701, 4.183, 4.516], [8.647, 9.985, 8.749], [5.719, 0.649, 6.843], [5.875, 5.932, 9.082], [3.897, 0.255, 8.944], [9.589, 7.653, 4.173], [1.297, 3.02, 0.601], [5.837, 6.536, 6.526], [3.037, 0.696, 6.708], [2.268, 2.657, 8.762], [3.236, 5.415, 5.428], [9.437, 9.759, 0.469], [1.796, 8.032, 1.628], [4.586, 8.904, 5.551], [1.757, 10.005, 4.94], [1.995, 4.184, 3.323], [7.732, 8.78, 2.768], [8.736, 1.492, 7.065], [2.798, 5.431, 8.355], [1.846, 7.704, 4.548], [2.116, 2.896, 5.561], [7.067, 2.094, 5.28], [2.38, 5.542, 0.702], [3.913, 8.685, 2.477], [3.537, 7.673, 9.806], [0.633, 5.336, 5.116], [0.924, 10.116, 7.512], [5.578, 9.075, 8.492], [9.784, 9.267, 6.008], [9.367, 7.38, 1.197], [0.068, 1.347, 8.987], [5.872, 0.449, 3.271], [8.065, 5.412, 2.845], [9.887, 3.558, 5.946], [0.618, 9.878, 2.397], [5.464, 4.427, 1.964], [7.419, 7.561, 10.3], [4.425, 3.433, 7.173], [7.362, 2.772, 2.542], [7.487, 4.782, 0.317]], "Ti": [[3.952, 3.807, 5.457], [7.76, 8.937, 1.036], [1.164, 8.593, 6.171], [8.595, 0.848, 10.085], [3.409, 6.943, 1.394], [7.018, 1.997, 7.156], [6.12, 2.205, 3.864], [5.474, 7.724, 9.721], [7.047, 5.579, 7.5], [2.246, 9.16, 3.256], [4.525, 9.966, 7.07], [2.575, 1.221, 4.828], [9.613, 10.516, 7.397], [8.684, 6.091, 10.319], [8.721, 3.391, 1.641], [0.472, 3.451, 4.544], [1.213, 4.564, 1.655], [5.622, 0.224, 9.953], [2.234, 7.139, 8.59], [4.675, 10.376, 2.143]]}}, "run_times": ["melt and quench on the learned potential PET-MAD-S 1.6 (with VASP's single points, to correct its pressure), 6 runs (98 to 102 atoms): 4,325 to 5,045 s each on 4 vCPUs (Intel Xeon).", "r²SCAN+rVV10 relaxation in VASP, 6 runs (98 to 102 atoms): 880 to 4,953 s each on 16 vCPUs (AMD EPYC, Intel Xeon).", "r²SCAN response to a field in VASP, 4 runs (98 to 102 atoms): 2,691 to 3,389 s each on 16 vCPUs (AMD EPYC).", "r²SCAN response to a field in VASP (again, by damped steps, as the Born charges had missed their sum rule), 2 runs (102 atoms): 5,011 to 5,106 s each on 16 vCPUs (AMD EPYC).", "r²SCAN+rVV10 force constants in VASP, 4 runs (98 to 102 atoms): 1,406 to 3,796 s each on 16 vCPUs (AMD EPYC, Intel Xeon).", "r²SCAN+rVV10 elastic constants in VASP, 6 runs (98 to 102 atoms): 1,821 to 6,963 s each on 16 vCPUs (AMD EPYC, Intel Xeon).", "HSE06 levels in VASP, 4 runs (98 to 102 atoms): 321 to 547 s each on 16 vCPUs (AMD EPYC, Intel Xeon).", "r²SCAN optical spectrum in VASP, 4 runs (98 to 102 atoms): 870 to 1,558 s each on 16 vCPUs (AMD EPYC, Intel Xeon)."]}